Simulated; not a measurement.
{"material": "amorphous SiO₂/largely crystalline HfO₂ with an oxide layer of 75% V and 25% Sc", "family": "dipole layers between amorphous silica and largely crystalline hafnia", "design": {"dopant": "V", "codopant": "Sc", "share": 25}, "added_cations_1e14_per_cm2": {"Sc": 1.81, "V": 5.44}, "method": "Learned potentials made this structure. NEP89 quenched the two films, and PET-MAD relaxed them, and then, with every mass set to 25 u, melted the middle of the stack at 5000 K, held it at 3200 K for 4.5 ps, cooled it to 1400 K in 9 ps and then to 100 K, and relaxed it. r²SCAN at 500 eV (PAW, Γ point, dipole correction) then relaxed it for up to 12 steps, towards 0.12 eV/Å. Atoms tagged 0 stayed where the potentials put them, and those tagged 2 moved as one body. The undoped stacks' and crystalline oxides' values were calculated beforehand in the DFT code, with the same PAW files. A threshold shift is the vacuum step of a blank, which is the same stack with a layer of HfO₂, less this stack's.", "check_against_measurements": "This method missed its check: for six elements, differences between mean shifts were 0.32 V off, where 0.25 was allowed and predicting no change gives 0.44. That supports a large change's direction, and not its size. The other quantities are unchecked. Measured with Sc alone, in other stacks: −0.05 V for a whole film of its oxide, with fixed charge taken out (Adachi et al., ECS Transactions 11(4), 157, 2007). No measured shift was compared for V.", "limits": "There is no silicon channel, gate metal or fixed charge, and the layer was put at the interface by hand. The potentials have no explicit long-range electrostatics. PET-MAD's energies favour large dipoles more than r²SCAN's do, so it probably exaggerates differences between layers. The slab's free faces can set its gap. The melt's height is fixed by an assumed volume for each oxide, which the added thickness mostly repeats.", "note": "This is one small glass. Its step scatters from glass to glass by 0.6 to 1.2 V, depending on the layer, so only the mean of many is a prediction. A state's shares are as the DFT code divides it among the atoms, and another division would give other shares.", "zero_of_the_shifts": "The blank only adds HfO₂ to HfO₂, which should shift nothing, yet its vacuum step lies 0.26 ± 0.05 V from that of the stack with no layer, for an unknown cause. So the zero of these shifts is unsure by about that much, and those from the blank were mostly more negative than the measured ones. This layer's mean shift is negative from the blank and positive from the stack with no layer, so the calculation doesn't show which way it moves a threshold.", "threshold_shift_of_all_cells_V": {"mean": -0.127, "standard_error": 0.072, "cells": 121, "mean_from_the_stack_with_no_layer": 0.141}, "r2SCAN": {"vacuum_step_hafnia_less_silica_eV": 0.105, "slab_gap_eV": 1.26, "highest_filled_state_shares": {"O": 0.95, "Si": 0.0, "Hf": 0.05, "V": 0.0, "Sc": 0.0}, "lowest_empty_state_shares": {"O": 0.26, "Si": 0.0, "Hf": 0.01, "V": 0.72, "Sc": 0.0}, "threshold_shift_V": -1.929, "largest_force_left_eV_per_angstrom": 0.533, "dopants": {"Sc": {"effective_coordination_number": 5.36, "oxygen_bond_angstrom": 2.095, "share_of_its_oxygens_on_Si": 0.0, "share_of_its_oxygens_on_Hf": 0.8}, "V": {"effective_coordination_number": 3.58, "oxygen_bond_angstrom": 1.7, "share_of_its_oxygens_on_Si": 0.2, "share_of_its_oxygens_on_Hf": 0.35}}, "Si_O_Si_bridges": 46, "oxygens_on_one_Si": 4, "O_O_bonds": 0}, "structure_from_the_learned_potentials": {"cell_angstrom": [10.5, 10.5, 30.0], "elements": "O Si O O O O O O Si Si O O O Si O O O Si O O Si O O O Si Si O Si Si Si Si O O O O O O Si Si O Si O Si O O O O O Si Si O O O Si O O O Si O O Si O Si O O Si Si O O O O O Hf O O O Hf O O O O O O O O O Hf O Hf O O O O O O O Hf O O O O O Hf O Hf O O O Hf O Hf Hf Hf O O O Hf O Hf Hf O O O Hf Hf O Hf O Hf O O Hf O O O Hf O Hf Hf Hf O Hf O O O V O Sc O V V V O O O O O O Sc V O O O V O O O O O O", "tags": "11000011000111110101000110110001100010001001010111000100100101010110100021211122221122221212212211122111121222221212111121122122212211111212211111111111111111111111111111", "positions_angstrom": [[0.371, 4.448, 11.97], [0.817, 1.124, 9.501], [7.84, 9.416, 5.835], [8.157, 5.403, 7.625], [1.144, 0.239, 6.082], [3.814, 4.537, 5.823], [6.808, 8.615, 10.344], [6.858, 0.857, 9.845], [5.002, 1.686, 6.358], [2.759, 5.348, 6.785], [5.724, 2.92, 5.612], [4.198, 0.819, 12.586], [4.676, 10.049, 10.273], [4.376, 9.868, 11.854], [8.111, 4.463, 12.207], [6.633, 6.676, 12.262], [7.448, 3.324, 9.133], [9.466, 5.106, 11.547], [1.737, 1.59, 8.204], [2.998, 9.033, 11.994], [8.158, 5.497, 5.997], [0.932, 2.723, 5.884], [3.029, 6.828, 6.204], [9.301, 5.03, 9.949], [9.624, 8.178, 11.842], [9.995, 9.21, 8.888], [9.78, 8.477, 10.276], [1.551, 3.447, 11.518], [6.322, 9.556, 6.401], [4.019, 7.942, 6.82], [8.679, 4.283, 8.675], [5.087, 5.504, 10.2], [9.566, 6.603, 12.084], [1.177, 5.092, 6.684], [6.14, 9.698, 8.019], [0.122, 8.522, 5.839], [6.946, 1.781, 14.923], [4.744, 5.787, 8.682], [5.435, 4.437, 6.066], [9.903, 0.354, 8.937], [6.727, 5.135, 12.716], [5.652, 0.36, 5.741], [0.051, 3.935, 6.462], [5.363, 4.317, 12.363], [9.838, 3.474, 7.857], [5.107, 2.834, 10.246], [8.956, 8.503, 7.875], [1.355, 0.055, 10.655], [1.573, 9.797, 12.092], [6.243, 2.245, 9.251], [4.578, 7.365, 8.256], [5.369, 8.294, 5.988], [9.338, 4.465, 5.508], [6.813, 8.261, 11.949], [8.583, 6.984, 5.597], [2.973, 9.179, 6.729], [0.82, 2.484, 10.422], [1.333, 9.26, 6.686], [5.412, 1.902, 7.903], [2.938, 4.146, 11.005], [9.041, 8.372, 6.253], [5.574, 9.067, 12.6], [1.845, 1.586, 6.584], [8.258, 8.8, 12.434], [5.596, 4.886, 7.628], [4.555, 4.154, 10.968], [6.15, 9.903, 9.597], [3.397, 1.702, 6.175], [0.424, 8.781, 12.54], [3.217, 5.222, 8.368], [0.969, 8.95, 8.243], [6.674, 5.241, 5.368], [6.453, 7.79, 24.206], [4.15, 4.25, 19.073], [10.41, 6.051, 24.579], [6.547, 2.43, 20.699], [3.993, 8.144, 16.812], [9.281, 2.68, 20.891], [2.351, 9.547, 24.627], [5.156, 9.538, 24.576], [2.67, 4.292, 22.803], [10.45, 4.303, 22.616], [1.653, 4.304, 18.947], [4.03, 9.52, 20.886], [2.352, 6.041, 24.62], [7.926, 0.793, 22.815], [6.452, 0.79, 24.203], [7.598, 9.543, 24.632], [0.202, 4.307, 20.477], [10.457, 0.794, 22.619], [4.217, 7.823, 18.804], [10.402, 2.554, 24.57], [2.676, 0.792, 22.811], [4.065, 6.111, 20.94], [5.207, 7.784, 22.618], [7.928, 7.797, 22.822], [2.702, 9.708, 19.208], [5.547, 6.602, 16.181], [1.326, 2.6, 20.834], [5.199, 4.289, 22.61], [2.346, 2.546, 24.621], [1.665, 0.242, 13.428], [5.414, 0.708, 20.481], [9.343, 9.545, 21.018], [2.8, 2.57, 19.423], [10.458, 7.808, 22.627], [4.058, 0.89, 19.009], [7.922, 4.298, 22.81], [3.79, 6.041, 23.093], [7.593, 2.543, 24.621], [9.04, 6.047, 23.106], [1.202, 4.295, 24.199], [2.786, 6.006, 19.384], [5.205, 0.786, 22.615], [1.3, 9.606, 20.711], [5.155, 6.034, 24.571], [5.49, 7.852, 20.454], [5.84, 3.838, 16.486], [0.257, 7.826, 20.522], [8.026, 6.173, 19.19], [5.151, 2.542, 24.568], [6.588, 9.545, 20.735], [2.821, 9.552, 17.191], [1.208, 7.797, 24.209], [1.203, 0.796, 24.204], [6.563, 6.106, 20.685], [3.792, 9.542, 23.098], [7.598, 6.04, 24.63], [9.036, 2.547, 23.096], [8.12, 9.41, 17.054], [10.408, 9.555, 24.59], [3.786, 2.543, 23.092], [4.045, 2.524, 21.007], [6.722, 0.695, 18.768], [5.67, 9.148, 16.449], [7.992, 2.415, 19.304], [9.586, 4.226, 18.508], [6.448, 4.291, 24.198], [0.173, 0.808, 20.504], [9.044, 9.547, 23.11], [2.677, 7.795, 22.814], [5.548, 4.297, 20.49], [0.613, 2.788, 16.763], [9.281, 5.878, 20.865], [1.324, 5.994, 20.818], [2.906, 1.461, 13.63], [0.746, 5.395, 16.013], [8.158, 9.474, 19.332], [3.39, 1.714, 15.116], [5.336, 5.103, 15.474], [7.405, 3.076, 15.809], [10.249, 4.097, 16.826], [7.622, 7.831, 14.939], [9.39, 7.777, 19.109], [9.269, 0.8, 19.095], [1.739, 7.763, 19.085], [8.097, 6.431, 17.091], [7.092, 4.276, 19.068], [6.775, 0.297, 16.799], [7.318, 7.858, 16.492], [6.694, 4.92, 14.352], [1.577, 0.93, 18.992], [3.692, 4.907, 14.898], [2.388, 5.891, 15.7], [3.078, 6.094, 17.212], [2.078, 2.841, 12.932], [7.833, 2.233, 17.181], [2.648, 7.421, 15.14], [6.84, 7.82, 18.866], [8.984, 3.855, 15.574]]}, "structure_after_r2SCAN": {"cell_angstrom": [10.5, 10.5, 30.0], "elements": "O Si O O O O O O Si Si O O O Si O O O Si O O Si O O O Si Si O Si Si Si Si O O O O O O Si Si O Si O Si O O O O O Si Si O O O Si O O O Si O O Si O Si O O Si Si O O O O O Hf O O O Hf O O O O O O O O O Hf O Hf O O O O O O O Hf O O O O O Hf O Hf O O O Hf O Hf Hf Hf O O O Hf O Hf Hf O O O Hf Hf O Hf O Hf O O Hf O O O Hf O Hf Hf Hf O Hf O O O V O Sc O V V V O O O O O O Sc V O O O V O O O O O O", "tags": "11000011000111110101000110110001100010001001010111000100100101010110100021211122221122221212212211122111121222221212111121122122212211111212211111111111111111111111111111", "positions_angstrom": [[0.362, 4.429, 11.95], [0.824, 1.125, 9.507], [7.84, 9.416, 5.835], [8.157, 5.403, 7.625], [1.144, 0.239, 6.082], [3.814, 4.537, 5.823], [6.854, 8.664, 10.336], [6.879, 0.879, 9.83], [5.002, 1.686, 6.358], [2.759, 5.348, 6.785], [5.724, 2.92, 5.612], [4.205, 0.823, 12.664], [4.702, 10.096, 10.299], [4.401, 9.903, 11.885], [8.097, 4.488, 12.212], [6.659, 6.712, 12.184], [7.448, 3.324, 9.133], [9.458, 5.098, 11.548], [1.737, 1.59, 8.204], [3.033, 9.047, 11.987], [8.158, 5.497, 5.997], [0.932, 2.723, 5.884], [3.029, 6.828, 6.204], [9.295, 5.026, 9.947], [9.64, 8.172, 11.847], [9.995, 9.21, 8.888], [9.76, 8.494, 10.278], [1.57, 3.459, 11.519], [6.322, 9.556, 6.401], [4.019, 7.942, 6.82], [8.679, 4.283, 8.675], [5.094, 5.509, 10.196], [9.585, 6.6, 12.059], [1.177, 5.092, 6.684], [6.14, 9.698, 8.019], [0.122, 8.522, 5.839], [8.132, 1.645, 16.182], [4.744, 5.787, 8.682], [5.435, 4.437, 6.066], [9.903, 0.354, 8.937], [6.752, 5.217, 12.777], [5.652, 0.36, 5.741], [0.051, 3.935, 6.462], [5.386, 4.39, 12.432], [9.838, 3.474, 7.857], [5.143, 2.863, 10.29], [8.956, 8.503, 7.875], [1.376, 0.049, 10.64], [1.6, 9.79, 12.076], [6.236, 2.261, 9.259], [4.578, 7.365, 8.256], [5.369, 8.294, 5.988], [9.338, 4.465, 5.508], [6.843, 8.29, 11.932], [8.583, 6.984, 5.597], [2.973, 9.179, 6.729], [0.86, 2.485, 10.415], [1.333, 9.26, 6.686], [5.412, 1.902, 7.903], [2.972, 4.154, 11.042], [9.041, 8.372, 6.253], [5.618, 9.102, 12.597], [1.845, 1.586, 6.584], [8.284, 8.782, 12.483], [5.596, 4.886, 7.628], [4.596, 4.186, 11.025], [6.164, 9.932, 9.599], [3.397, 1.702, 6.175], [0.462, 8.759, 12.5], [3.217, 5.222, 8.368], [0.969, 8.95, 8.243], [6.674, 5.241, 5.368], [7.192, 7.782, 25.476], [4.871, 4.237, 20.349], [11.148, 6.044, 25.85], [7.264, 2.417, 22.004], [4.904, 8.076, 18.075], [10.024, 2.697, 22.173], [3.09, 9.54, 25.897], [5.895, 9.532, 25.846], [3.409, 4.285, 24.073], [11.19, 4.296, 23.887], [2.329, 4.332, 20.057], [4.769, 9.501, 22.11], [3.091, 6.034, 25.891], [8.665, 0.786, 24.086], [7.191, 0.783, 25.473], [8.337, 9.536, 25.903], [0.94, 4.33, 21.76], [11.196, 0.787, 23.89], [5.024, 7.736, 20.05], [11.141, 2.547, 25.841], [3.415, 0.785, 24.082], [4.81, 6.098, 22.198], [5.946, 7.777, 23.888], [8.668, 7.79, 24.092], [3.463, 9.689, 20.444], [6.269, 6.694, 16.719], [2.066, 2.621, 22.042], [5.938, 4.282, 23.88], [3.085, 2.539, 25.892], [1.656, 0.236, 13.405], [6.14, 0.698, 21.762], [10.115, 9.52, 22.275], [3.545, 2.552, 20.663], [11.198, 7.801, 23.897], [4.803, 0.905, 20.254], [8.662, 4.291, 24.08], [4.529, 6.034, 24.363], [8.332, 2.536, 25.892], [9.78, 6.04, 24.376], [1.941, 4.288, 25.47], [3.564, 6.008, 20.614], [5.944, 0.778, 23.885], [2.064, 9.581, 21.951], [5.894, 6.028, 25.842], [6.252, 7.856, 21.764], [6.926, 4.073, 16.977], [1.015, 7.807, 21.776], [8.753, 6.192, 20.448], [5.89, 2.535, 25.839], [7.332, 9.57, 22.087], [3.772, 9.506, 18.416], [1.947, 7.79, 25.48], [1.942, 0.789, 25.475], [7.318, 6.099, 21.965], [4.531, 9.535, 24.369], [8.337, 6.033, 25.901], [9.775, 2.54, 24.367], [9.006, 9.42, 18.318], [11.147, 9.548, 25.861], [4.525, 2.536, 24.362], [4.763, 2.506, 22.263], [7.474, 0.634, 20.05], [6.604, 9.082, 17.666], [8.707, 2.41, 20.643], [10.292, 4.297, 19.812], [7.187, 4.284, 25.468], [0.93, 0.788, 21.768], [9.784, 9.54, 24.381], [3.416, 7.788, 24.085], [6.279, 4.308, 21.773], [1.333, 2.607, 18.286], [10.031, 5.893, 22.129], [2.107, 5.968, 22.05], [2.863, 1.466, 13.664], [1.708, 5.26, 17.308], [8.892, 9.464, 20.65], [3.188, 1.701, 15.183], [6.116, 5.233, 15.996], [8.429, 3.038, 17.033], [11.242, 4.056, 18.323], [8.719, 7.954, 16.087], [10.165, 7.745, 20.347], [10.006, 0.817, 20.379], [2.508, 7.747, 20.304], [8.628, 6.458, 18.294], [7.822, 4.269, 20.362], [7.682, 0.311, 18.083], [8.227, 7.971, 17.586], [6.876, 5.254, 14.399], [2.326, 0.887, 20.246], [4.404, 4.868, 15.896], [3.286, 5.85, 16.95], [4.07, 5.997, 18.421], [2.065, 2.83, 12.928], [8.47, 2.327, 18.545], [3.45, 7.406, 16.443], [7.625, 7.871, 20.243], [9.957, 3.856, 16.944]]}, "run_times": ["melt and quench of 2 cells with the learned potential PET-MAD, 64 runs (170 atoms): 3,135 to 6,532 s each on 4 vCPUs (AMD EPYC).", "r²SCAN relaxation, 127 runs (170 atoms): 95 to 1,466 s each on 16 vCPUs (AMD EPYC, Intel Xeon).", "HSE06 single point, 4 runs (170 atoms): 606 to 835 s each on 16 vCPUs (AMD EPYC)."]}